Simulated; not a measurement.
{"formula": "PtAs2", "space_group": "Pa-3", "property": "vacancy", "of": {"defect": "Pt vacancy", "charge": 0}, "method": {"name": "r²SCAN supercell, relaxed in a fixed cell", "program": "dft", "known_error": "In 25 pure metals the vacancy's energy was 0.3 eV from the measured one on average and up to 1.1 eV off, and five vacancies other than O's in compounds with a gap were 0.2 to 1.1 eV too low; no alloy or metallic compound was checked, and of magnetic compounds only two oxides, whose O vacancies were 0.3 and 0.9 eV too high."}, "notes": ["It is in a supercell of 72 atoms that repeats every 10.4 Å.", "In the compound the chemical potential of Pt is at most its element's, and wherever it is lower, the vacancy costs less by as much.", "Only the neutral defect was calculated, though in a crystal with a gap a charged one may cost less.", "The values leave out spin–orbit coupling."], "caution": "The crystal's structure or ground state is in some doubt; see the notes after the results.", "values": {"formation_energy_with_its_atom_put_in_its_element_eV": 5.22, "the_same_with_no_atom_moved_eV": 5.32, "element_as": "fcc Pt (space group Fm-3m)", "change_of_net_moment_muB": 0.0}, "structure": {"cell": {"a": 6.009}, "sites": [["Pt", "4a", 0, 0, 0], ["As", "8c", 0.384, 0.384, 0.384]], "relaxed_in": "r²SCAN", "starting_structure": "a measured one from the Crystallography Open Database"}, "ground_state": {"method": "r²SCAN", "program": "dft", "energy_above_hull_meV_per_atom": 0, "magnetic_order": "none"}, "notes_on_the_results": {"notes": ["Relaxing moves the nearest atoms: 6 As by 0.05 Å inwards on average.", "The crystal's gap in r²SCAN is 0.36 eV, and the vacancy leaves 4.0 empty states in it, about 0.2 eV above the valence band (from −0.5 to 0.3 eV in this cell).", "A learned potential (PET-OMat) gave DFT its first guess, and found no other low minimum by pushing the atoms around this vacancy. Five further starting structures for DFT had a new bond or two between the vacancy's anions, or one anion moved into the empty site. Those gave no clearly lower form. Also relaxed: the same site from a starting structure with an anion in the empty site, 0.11 eV higher (its largest move is As's 2.62 Å, its shortest new contact is As–As at 2.49 Å and its highest filled level lies about 0.3 eV above the valence band).", "The remaining notes are on the crystal's structure and ground state.", "In r²SCAN, a gap as narrow as this crystal's is often half the real one, or less."]}, "run_times": {"this_property": ["The learned potential PET-OMat, relaxations of a supercell with a vacancy (71 atoms, 1 defect position): 42 s on 16 vCPUs (AMD EPYC).", "r²SCAN relaxation in a fixed cell, 7 runs (9 k-points): from 26 s (72 atoms, 4 steps) to 1.7 min (71 atoms, 8 steps) on 16 vCPUs (AMD EPYC), summing to 8.4 min.", "r²SCAN single point, 15 runs (71 atoms): from 27 s (9 k-points) to 1.8 min (9 k-points, spin-polarised) on 16 vCPUs, summing to 19 min.", "r²SCAN single point, 2 runs (12 atoms): 8 s (54 k-points) and 15 s (180 k-points) on 4 vCPUs (AMD EPYC).", "Together these used 7.4 vCPU-hours.", "Its runs, timed or not, include those on the perfect crystal, but not any shared ones behind its element's energy."]}}